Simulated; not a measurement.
{"material": "PbSnO₃/La₀.₅Y₀.₅ScO₃ on La₀.₅Y₀.₅ScO₃(001)", "family": "junctions of perovskite oxides", "design": {"substrate": "La0.5Y0.5ScO3", "face": "001", "first": "PbSnO3", "second": "La0.5Y0.5ScO3"}, "junction": "PbSnO₃/La₀.₅Y₀.₅ScO₃ on La₀.₅Y₀.₅ScO₃(001)", "structure": "perovskite", "substrate": "La₀.₅Y₀.₅ScO₃", "face": "(001)", "method": {"program": "dft", "version": "0.2.0 for most permittivities and relaxations of superlattices", "settings": "PAW at 520 eV. Each layer is relaxed in r²SCAN as a strained bulk crystal. Its band edges are those of a dielectric-dependent hybrid, which is PBE0 with its share of exact exchange set once to the inverse of the layer's electronic permittivity in r²SCAN. r²SCAN adds the shifts from a finer k-mesh and from spin–orbit coupling. The potentials at the atoms of an r²SCAN superlattice line up the two layers, whose middles are held while the interfaces relax, and the barriers are the mean of its two interfaces'."}, "check_against_measurements": {"summary": "The barrier for holes was compared with five measured junctions (Schafranek et al., 2011; Treske et al., 2015; Baniecki et al., 2017; Kim et al., 2019; Hoffmann et al., 2026), which are too few for a verdict. Two of the five are photoemission values that their authors think 0.3 and 0.4 eV too small, and two more junctions were left out since laboratories disagree. Its mean error was 0.58 eV in a value, more than the measured values' mean size of 0.34 eV, and 0.43 eV in a change between two junctions, which beats predicting no change (0.73 eV) only through one of the five. Two barriers calculated as 1.1 eV were measured as 0.16 and 0.30 eV, and one calculated as −0.54 eV as 0.15 eV. HSE06, which hadn't been chosen beforehand, did better on the same five, with 0.37 eV in a value and 0.16 eV in a change. The barrier for electrons did worse than predicting no change, with a mean error of 1.2 eV on six junctions, whose values were derived from valence offsets and gaps, or from tunnelling fits that their authors call underestimates (Kim et al., 2017 and 2019; Cho et al., 2021). Alloys and the gaps are unchecked.", "properties": {"barrier for holes": {"bar": "missed, with too few cases, an error in a change of 0.43 eV, against a bar of 0.35 and 0.73 for predicting no change, and an error in a value of 0.58 eV, against a bar of 0.17", "least_change_taken_as_resolved": "0.75 eV"}}, "failed": {"barrier for electrons": "an error in a change of 0.83 eV, against a bar of 0.13 and 0.27 for predicting no change"}}, "warnings": "An alloy is one small ordered cell, the interfaces are undoped, and the atoms don't vibrate. Whether a layer could be grown, or would relax its strain, separate or take another structure, is untested. Each bulk layer keeps a centre of inversion, so a ferroelectric is calculated unpolarised. The superlattice's free planes can polarise. In five junctions with a titanate, barring their moves in the plane changed the r²SCAN line-up by up to 0.05 eV. Relaxed in the DFT code's r²SCAN, eleven alloys' lattice constants lay from 0.1% below to 0.8% above the interpolated ones, so an alloy's strains can be out by that much. Two B cations in equal amounts are in rock-salt order, whose gap may be far from a random alloy's. The layers share an AO plane at one interface and a BO₂ plane at the other, and the barriers are the mean of the two. Those planes leave no charge even where the cations' valences differ, so any electron gas is left out.", "definitions": "The barrier for electrons is the second layer's conduction edge less the first's, and that for holes is the first's valence edge less the second's. Of the four methods, the last is the result, and the only one that the check against measurements speaks of. The substrate only sets the lattice in the plane. Strain is positive under tension, against a lattice that in an alloy is interpolated linearly between calculated ones.", "barriers_from_the_first_layer_into_the_second_eV": {"r²SCAN": {"electrons": 2.158, "holes": 0.048}, "HSE06": {"electrons": 2.605, "holes": 0.216}, "dielectric-dependent hybrid": {"electrons": 2.723, "holes": 0.41}, "that hybrid with spin–orbit coupling": {"electrons": 2.752, "holes": 0.382}}, "calculated_alignment": "straddling (type I)", "layers": [{"material": "PbSnO₃", "is_an_ordered_model_of_an_alloy": false, "strains_along_the_cell_vectors_in_the_plane_percent": [-1.84, -1.84], "principal_strains_in_the_plane_percent": [-1.84, -1.84], "strain_along_the_growth_percent": 2.28, "mean_bonds_A": {"Sn–O": 2.057}, "mean_B_O_B_angles_degrees": {"in the plane": 157.2, "across the plane": 167.8}, "electronic_permittivity_r2scan": 5.57, "share_of_exact_exchange": 0.18, "orbitals_of_the_edges_r2scan": {"valence": {"O 2p": 0.757, "Pb 6s": 0.225, "Pb 6p": 0.008}, "conduction": {"O 2s": 0.135, "O 2p": 0.245, "Sn 5s": 0.578, "Pb 6s": 0.041}}, "gap_eV": {"r²SCAN": 2.356, "HSE06": 3.04, "dielectric-dependent hybrid": 3.193, "that hybrid with spin–orbit coupling": 3.179}, "structure_before_relaxing_A": {"symbols": ["O", "O", "O", "O", "O", "O", "O", "O", "O", "O", "O", "O", "Sn", "Sn", "Sn", "Sn", "Pb", "Pb", "Pb", "Pb"], "cell": [[5.653, 0.0, 0.0], [0.0, 5.653, 0.0], [0.0, 0.0, 8.235285]], "positions": [[1.271925, 1.554575, -0.205894], [4.098425, 1.271925, 0.205894], [1.554575, 4.381075, -0.205894], [4.381075, 4.098425, 0.205894], [0.282634, 0.0, 2.058821], [2.543866, 2.8265, 2.058821], [1.554575, 1.271925, 4.323536], [4.381075, 1.554575, 3.911749], [1.271925, 4.098425, 4.323536], [4.098425, 4.381075, 3.911749], [-0.282634, 0.0, 6.176464], [3.109134, 2.8265, 6.176464], [0.0, 0.0, 0.0], [2.8265, 2.8265, 0.0], [0.0, 0.0, 4.117642], [2.8265, 2.8265, 4.117642], [2.8265, 0.0, 2.058821], [0.0, 2.8265, 2.058821], [2.8265, 0.0, 6.176464], [0.0, 2.8265, 6.176464]]}, "structure_after_relaxing_A": {"symbols": ["O", "O", "O", "O", "O", "O", "O", "O", "O", "O", "O", "O", "Sn", "Sn", "Sn", "Sn", "Pb", "Pb", "Pb", "Pb"], "cell": [[5.653, 0.0, 0.0], [0.0, 5.653, 0.0], [0.0, -0.065449, 8.329456]], "positions": [[1.137726, 1.621761, 8.225109], [3.964226, 1.13929, 0.104347], [1.688774, 4.448261, 8.225109], [4.515274, 3.96579, 0.104347], [0.223014, -0.016362, 2.082364], [2.603486, 2.810138, 2.082364], [1.688774, 1.106565, 4.269075], [4.515274, 1.654486, 4.060381], [1.137726, 3.933065, 4.269075], [3.964226, 4.480986, 4.060381], [5.429986, -0.049087, 6.247092], [3.049514, 2.777413, 6.247092], [0.0, -0.0, 0.0], [2.8265, 2.8265, 0.0], [0.0, -0.032725, 4.164728], [2.8265, 2.793775, 4.164728], [2.763895, -0.016362, 2.082364], [0.062605, 2.810138, 2.082364], [2.889105, -0.049087, 6.247092], [-0.062605, 2.777413, 6.247092]]}}, {"material": "La₀.₅Y₀.₅ScO₃", "is_an_ordered_model_of_an_alloy": true, "strains_along_the_cell_vectors_in_the_plane_percent": [0.0, 0.0], "principal_strains_in_the_plane_percent": [0.0, 0.0], "strain_along_the_growth_percent": 0.28, "mean_bonds_A": {"Sc–O": 2.104}, "mean_B_O_B_angles_degrees": {"in the plane": 145.0, "across the plane": 142.2}, "electronic_permittivity_r2scan": 4.5, "share_of_exact_exchange": 0.222, "orbitals_of_the_edges_r2scan": {"valence": {"O 2p": 0.952, "La 5p": 0.012, "La 5d": 0.012, "Y 4d": 0.015}, "conduction": {"O 2p": 0.038, "Sc 3d": 0.688, "La 5d": 0.098, "La 4f": 0.153, "Y 4d": 0.023}}, "gap_eV": {"r²SCAN": 4.562, "HSE06": 5.861, "dielectric-dependent hybrid": 6.325, "that hybrid with spin–orbit coupling": 6.313}, "structure_before_relaxing_A": {"symbols": ["O", "O", "O", "O", "O", "O", "O", "O", "O", "O", "O", "O", "Sc", "Sc", "Sc", "Sc", "La", "Y", "La", "Y"], "cell": [[5.653, 0.0, 0.0], [0.0, 5.653, 0.0], [0.0, 0.0, 7.995]], "positions": [[1.271925, 1.554575, -0.199864], [4.098425, 1.271925, 0.199864], [1.554575, 4.381075, -0.199864], [4.381075, 4.098425, 0.199864], [0.282666, 0.0, 1.99875], [2.543834, 2.8265, 1.99875], [1.271925, 1.554575, 4.197364], [4.098425, 1.271925, 3.797636], [1.554575, 4.381075, 4.197364], [4.381075, 4.098425, 3.797636], [-0.282666, 0.0, 5.99625], [3.109166, 2.8265, 5.99625], [0.0, 0.0, 0.0], [2.8265, 2.8265, 0.0], [0.0, 0.0, 3.9975], [2.8265, 2.8265, 3.9975], [2.8265, 0.0, 1.99875], [0.0, 2.8265, 1.99875], [2.8265, 0.0, 5.99625], [0.0, 2.8265, 5.99625]]}, "structure_after_relaxing_A": {"symbols": ["O", "O", "O", "O", "O", "O", "O", "O", "O", "O", "O", "O", "Sc", "Sc", "Sc", "Sc", "La", "Y", "La", "Y"], "cell": [[5.653, 0.0, 0.0], [0.0, 5.653, 0.0], [0.0, 0.0, 8.017185]], "positions": [[1.106468, 1.728675, 7.497198], [3.967529, 1.140489, 0.43482], [1.685471, 4.512511, 7.582365], [4.546532, 3.924325, 0.519987], [0.558162, 0.320063, 2.004296], [2.11517, 2.987919, 2.004296], [1.106468, 1.728675, 4.52858], [3.967529, 1.140489, 3.573772], [1.685471, 4.512511, 4.443413], [4.546532, 3.924325, 3.488605], [5.094838, -0.320063, 6.012889], [3.53783, 2.665081, 6.012889], [-0.0, -0.0, 0.0], [2.8265, 2.8265, 0.0], [-0.0, -0.0, 4.008592], [2.8265, 2.8265, 4.008592], [2.876827, -0.260937, 2.004296], [-0.089984, 2.540312, 2.004296], [2.776173, 0.260937, 6.012889], [0.089984, 3.112688, 6.012889]]}}], "superlattice": {"thicknesses_A": {"La₀.₅Y₀.₅ScO₃": 22.0, "PbSnO₃": 27.1}, "atoms_held": [1, 3, 6, 8, 11, 14, 17, 20, 23, 26, 29, 31, 34, 36, 39, 42, 45, 48, 51, 53, 56, 59, 63, 66, 70, 73, 76, 79, 82, 85, 89, 92, 95, 98, 102, 105, 108, 111, 115, 118], "structure_before_relaxing_A": {"symbols": ["O", "O", "O", "O", "O", "O", "O", "O", "O", "O", "O", "O", "O", "O", "O", "O", "O", "O", "O", "O", "O", "O", "O", "O", "O", "O", "O", "O", "O", "O", "O", "O", "O", "Sc", "Sc", "Sc", "Sc", "Sc", "Sc", "Sc", "Sc", "Sc", "Sc", "Sc", "La", "La", "La", "Y", "Y", "Y", "La", "La", "Y", "Y", "Y", "O", "O", "O", "O", "O", "O", "O", "O", "O", "O", "O", "O", "O", "O", "O", "O", "O", "O", "O", "O", "O", "O", "O", "O", "O", "O", "O", "O", "O", "O", "O", "O", "O", "O", "O", "O", "O", "O", "O", "Sn", "Sn", "Sn", "Sn", "Sn", "Sn", "Sn", "Sn", "Sn", "Sn", "Sn", "Sn", "Sn", "Pb", "Pb", "Pb", "Pb", "Pb", "Pb", "Pb", "Pb", "Pb", "Pb", "Pb", "Pb", "Pb"], "cell": [[5.653, 0.0, 0.0], [0.0, 5.653, 0.0], [0.0, -0.212709, 49.117991]], "positions": [[1.106468, 1.515966, 48.598004], [1.106468, 1.728675, 7.497198], [1.106468, 1.728675, 15.514383], [3.967529, 1.140489, 8.452005], [3.967529, 1.140489, 16.46919], [1.685471, 4.299802, 48.683171], [1.685471, 4.512511, 7.582365], [1.685471, 4.512511, 15.59955], [4.546532, 3.924325, 8.537172], [4.546532, 3.924325, 16.554357], [0.558162, 0.320063, 2.004296], [0.558162, 0.320063, 10.021481], [0.558162, 0.320063, 18.038666], [2.11517, 2.987919, 2.004296], [2.11517, 2.987919, 10.021481], [2.11517, 2.987919, 18.038666], [1.106468, 1.728675, 4.52858], [1.106468, 1.728675, 12.545765], [1.106468, 1.728675, 20.56295], [3.967529, 1.140489, 3.573772], [3.967529, 1.140489, 11.590957], [3.967529, 1.140489, 19.608142], [1.685471, 4.512511, 4.443413], [1.685471, 4.512511, 12.460598], [1.685471, 4.512511, 20.477783], [4.546532, 3.924325, 3.488605], [4.546532, 3.924325, 11.50579], [4.546532, 3.924325, 19.522975], [5.094838, 5.332937, 6.012889], [5.094838, 5.332937, 14.030074], [3.53783, 2.665081, 6.012889], [3.53783, 2.665081, 14.030074], [3.53783, 2.665081, 22.047259], [-0.0, -0.0, 0.0], [-0.0, -0.0, 8.017185], [-0.0, -0.0, 16.03437], [2.8265, 2.8265, 8.017185], [2.8265, 2.8265, 16.03437], [-0.0, -0.0, 4.008592], [-0.0, -0.0, 12.025777], [-0.0, -0.0, 20.042962], [2.8265, 2.8265, 4.008592], [2.8265, 2.8265, 12.025777], [2.8265, 2.8265, 20.042962], [2.876827, 5.392063, 2.004296], [2.876827, 5.392063, 10.021481], [2.876827, 5.392063, 18.038666], [5.563016, 2.540312, 2.004296], [5.563016, 2.540312, 10.021481], [5.563016, 2.540312, 18.038666], [2.776173, 0.260937, 6.012889], [2.776173, 0.260937, 14.030074], [0.089984, 3.112688, 6.012889], [0.089984, 3.112688, 14.030074], [0.089984, 3.112688, 22.047259], [1.137726, 1.670848, 24.025276], [1.137726, 1.605399, 32.354732], [1.137726, 1.53995, 40.684188], [3.964226, 1.122928, 24.23397], [3.964226, 1.057479, 32.563426], [3.964226, 0.99203, 40.892882], [3.964226, 1.13929, 0.104347], [1.688774, 4.497348, 24.025276], [1.688774, 4.431899, 32.354732], [1.688774, 4.36645, 40.684188], [4.515274, 3.949428, 24.23397], [4.515274, 3.883979, 32.563426], [4.515274, 3.81853, 40.892882], [4.515274, 3.96579, 0.104347], [0.223014, -0.032724, 26.211987], [0.223014, -0.098173, 34.541443], [0.223014, -0.163622, 42.870899], [2.603486, 2.793776, 26.211987], [2.603486, 2.728327, 34.541443], [2.603486, 2.662878, 42.870899], [1.688774, 1.090203, 28.398698], [1.688774, 1.024754, 36.728154], [1.688774, 0.959305, 45.05761], [4.515274, 1.638124, 28.190004], [4.515274, 1.572675, 36.51946], [4.515274, 1.507226, 44.848916], [1.137726, 3.916703, 28.398698], [1.137726, 3.851254, 36.728154], [1.137726, 3.785805, 45.05761], [3.964226, 4.464624, 28.190004], [3.964226, 4.399175, 36.51946], [3.964226, 4.333726, 44.848916], [5.429986, -0.0, 22.047259], [5.429986, -0.065449, 30.376715], [5.429986, -0.130898, 38.706171], [5.429986, -0.196347, 47.035627], [3.049514, 2.761051, 30.376715], [3.049514, 2.695602, 38.706171], [3.049514, 2.630153, 47.035627], [-0.0, -0.016362, 24.129623], [-0.0, -0.081811, 32.459079], [-0.0, -0.14726, 40.788535], [2.8265, 2.810138, 24.129623], [2.8265, 2.744689, 32.459079], [2.8265, 2.67924, 40.788535], [2.8265, 2.8265, 0.0], [-0.0, -0.049087, 28.294351], [-0.0, -0.114536, 36.623807], [-0.0, -0.179985, 44.953263], [2.8265, 2.777413, 28.294351], [2.8265, 2.711964, 36.623807], [2.8265, 2.646515, 44.953263], [2.763895, -0.032724, 26.211987], [2.763895, -0.098173, 34.541443], [2.763895, -0.163622, 42.870899], [0.062605, 2.793776, 26.211987], [0.062605, 2.728327, 34.541443], [0.062605, 2.662878, 42.870899], [2.889105, -0.0, 22.047259], [2.889105, -0.065449, 30.376715], [2.889105, -0.130898, 38.706171], [2.889105, -0.196347, 47.035627], [5.590395, 2.761051, 30.376715], [5.590395, 2.695602, 38.706171], [5.590395, 2.630153, 47.035627]]}, "structure_after_relaxing_A": {"symbols": ["O", "O", "O", "O", "O", "O", "O", "O", "O", "O", "O", "O", "O", "O", "O", "O", "O", "O", "O", "O", "O", "O", "O", "O", "O", "O", "O", "O", "O", "O", "O", "O", "O", "Sc", "Sc", "Sc", "Sc", "Sc", "Sc", "Sc", "Sc", "Sc", "Sc", "Sc", "La", "La", "La", "Y", "Y", "Y", "La", "La", "Y", "Y", "Y", "O", "O", "O", "O", "O", "O", "O", "O", "O", "O", "O", "O", "O", "O", "O", "O", "O", "O", "O", "O", "O", "O", "O", "O", "O", "O", "O", "O", "O", "O", "O", "O", "O", "O", "O", "O", "O", "O", "O", "Sn", "Sn", "Sn", "Sn", "Sn", "Sn", "Sn", "Sn", "Sn", "Sn", "Sn", "Sn", "Sn", "Pb", "Pb", "Pb", "Pb", "Pb", "Pb", "Pb", "Pb", "Pb", "Pb", "Pb", "Pb", "Pb"], "cell": [[5.653, 0.0, 0.0], [0.0, 5.653, 0.0], [0.0, -0.212709, 49.117991]], "positions": [[1.04756, 1.580267, 48.953544], [1.106468, 1.728675, 7.497198], [1.108722, 1.722638, 15.503308], [3.967529, 1.140489, 8.452005], [3.944928, 1.125684, 16.457546], [1.753139, 4.38041, 48.909082], [1.685471, 4.512511, 7.582365], [1.677074, 4.510215, 15.606491], [4.546532, 3.924325, 8.537172], [4.534773, 3.929961, 16.610307], [0.487221, 0.27487, 2.014626], [0.558162, 0.320063, 10.021481], [0.549071, 0.335382, 18.052715], [2.155854, 2.967233, 2.024606], [2.11517, 2.987919, 10.021481], [2.114319, 2.986128, 18.053885], [1.109101, 1.727784, 4.516532], [1.106468, 1.728675, 12.545765], [0.987651, 1.828644, 20.510922], [3.959776, 1.140837, 3.592224], [3.967529, 1.140489, 11.590957], [3.976502, 1.198631, 19.562853], [1.690784, 4.518333, 4.43283], [1.685471, 4.512511, 12.460598], [1.633864, 4.503309, 20.425943], [4.546336, 3.919883, 3.469413], [4.546532, 3.924325, 11.50579], [4.52091, 3.954727, 19.650416], [5.090435, 5.324208, 6.015545], [5.094838, 5.332937, 14.030074], [3.542753, 2.668351, 6.017169], [3.53783, 2.665081, 14.030074], [3.448283, 2.804126, 22.111355], [0.026226, -0.022156, -0.031981], [0.0, 0.0, 8.017185], [-0.006546, 0.010874, 16.04409], [2.8265, 2.8265, 8.017185], [2.820304, 2.822488, 16.046213], [-0.0164, -0.010808, 4.013874], [0.0, 0.0, 12.025777], [-0.006198, 0.050949, 20.049583], [2.848976, 2.838074, 4.028756], [2.8265, 2.8265, 12.025777], [2.774494, 2.80054, 20.064413], [2.841839, 5.435854, 2.011013], [2.876827, 5.392063, 10.021481], [2.866744, 5.389171, 18.049429], [5.564235, 2.507105, 1.971118], [5.563016, 2.540312, 10.021481], [5.548002, 2.564579, 18.121481], [2.771547, 0.263236, 6.014163], [2.776173, 0.260937, 14.030074], [0.096718, 3.107397, 6.013403], [0.089984, 3.112688, 14.030074], [0.036965, 3.170462, 22.007749], [1.085332, 1.73453, 23.727008], [1.137726, 1.605399, 32.354732], [1.137023, 1.542185, 40.713651], [3.984523, 1.178792, 24.470693], [3.964226, 1.057479, 32.563426], [3.969028, 0.998041, 40.900252], [4.004483, 1.266714, 0.447504], [1.554876, 4.385019, 23.705969], [1.688774, 4.431899, 32.354732], [1.686741, 4.368351, 40.64225], [4.503548, 3.986362, 24.371554], [4.515274, 3.883979, 32.563426], [4.520042, 3.815746, 40.869045], [4.452044, 3.979581, 0.461756], [0.319514, -0.055497, 26.175257], [0.223014, -0.098173, 34.541443], [0.214295, -0.27526, 42.871963], [2.515987, 2.862201, 26.172991], [2.603486, 2.728327, 34.541443], [2.601337, 2.796366, 42.862379], [1.693237, 1.088921, 28.399005], [1.688774, 1.024754, 36.728154], [1.658309, 0.994363, 45.031188], [4.470881, 1.592912, 28.113796], [4.515274, 1.572675, 36.51946], [4.486241, 1.508338, 44.74241], [1.155178, 3.933357, 28.45637], [1.137726, 3.851254, 36.728154], [1.174345, 3.834382, 45.126418], [4.002934, 4.430126, 28.151339], [3.964226, 4.399175, 36.51946], [3.941767, 4.347689, 44.861992], [5.236963, -0.23188, 22.111295], [5.422621, -0.018084, 30.365747], [5.429986, -0.130898, 38.706171], [5.374766, -0.02948, 46.999636], [3.058833, 2.705842, 30.365544], [3.049514, 2.695602, 38.706171], [3.093715, 2.559646, 47.048702], [-0.034514, 0.036097, 24.109288], [0.0, -0.081811, 32.459079], [0.000953, -0.144008, 40.78934], [2.852984, 2.822864, 24.086993], [2.8265, 2.744689, 32.459079], [2.825827, 2.680134, 40.788094], [2.76313, 2.836054, 0.003526], [0.017537, -0.047934, 28.273514], [0.0, -0.114536, 36.623807], [-0.024364, -0.172172, 44.955299], [2.811041, 2.77864, 28.267919], [2.8265, 2.711964, 36.623807], [2.827337, 2.652032, 44.949551], [2.816989, -0.053384, 26.269643], [2.763895, -0.098173, 34.541443], [2.759259, -0.210119, 42.880129], [0.011229, 2.819136, 26.168569], [0.062605, 2.728327, 34.541443], [0.056311, 2.715255, 42.849633], [2.770579, 0.120038, 22.008816], [2.890395, -0.034579, 30.377303], [2.889105, -0.130898, 38.706171], [2.837497, -0.19438, 46.951661], [5.586174, 2.742433, 30.380487], [5.590395, 2.695602, 38.706171], [5.602892, 2.523199, 47.039001]]}}, "run_times": ["r²SCAN relaxation of a strained layer in the DFT code, 4 runs (20 atoms): 39 to 99 s each on 16 vCPUs (AMD EPYC).", "r²SCAN bands and permittivity of a strained layer in the DFT code, 2 runs (20 atoms): 88 to 153 s each on 16 vCPUs (AMD EPYC, Intel Xeon).", "r²SCAN, HSE06, dielectric-dependent hybrid and spin–orbit levels of a strained layer in the DFT code, 2 runs (20 atoms): 155 to 215 s each on 16 vCPUs (AMD EPYC).", "r²SCAN relaxation of the superlattice (120 atoms): 371 s on 16 vCPUs (AMD EPYC)."]}